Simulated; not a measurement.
{"formula": "Na3Cr3SnSe8", "space_group": "R-3m", "property": "magnetocrystalline anisotropy and orbital moments", "method": {"name": "r²SCAN with spin–orbit coupling, in the projected form, by second variation, without the spins' canting", "program": "dft", "known_error": "On insulators with first-row d³ or high-spin d⁵ ions in our tests, it missed the measured anisotropy by up to 0.35 meV per magnetic atom. On eight of those in the DFT code, second variation missed by up to 0.13 meV, which was half of that crystal's measured value, and gave the wrong sign for one with a tiny anisotropy. r²SCAN has no unique form for spins that can tilt. On 60 random magnets with small cells, in the DFT code but with older PAW data and coarser k-meshes, the spin–orbit part in its multicollinear form, which we trust less, differed from the projected form's by a median of 21%, and had the other sign for 6."}, "notes": ["These values belong to the calculated collinear order, which may well not be the real one, and another order would have others.", "The anisotropy is for 0 K, and includes the dipolar energy. We haven't tested the orbital moments against measurements.", "An element's sites are numbered as they come in the structure.", "The remaining notes are on the crystal's structure and ground state.", "The ground state's two gaps alone don't show whether spin–orbit coupling has inverted the bands.", "r²SCAN can choose the wrong magnetic order, or give one to a crystal that really has none."], "caution": "Some of these results are doubtful; see the notes after them.", "values": {"anisotropy_constant_MJ_per_m3": -0.097, "anisotropy_energy_meV_per_magnetic_atom": -0.068, "easy_plane_at_right_angles_to": "c", "direction_is_clear_of_the_known_error": false, "field_that_turns_it_out_of_the_plane_T": 0.79, "spin_magnetisation_T": 0.31, "orbital_moments_μB": {"spins along c": {"Se1": 0.005, "Se2": 0.002}, "spins along a": {"Se1": 0.005, "Se2": 0.003}}}, "structure": {"cell": {"a": 7.535, "c": 20.605}, "sites": [["Na", "9d", 0.5, 0, 0.5], ["Cr", "9e", 0.5, 0, 0], ["Sn", "3a", 0, 0, 0], ["Se", "6c", 0, 0, 0.2664], ["Se", "18h", 0.1591, 0.8409, 0.5967]], "relaxed_in": "r²SCAN", "starting_structure": "a calculated one from the Alexandria database"}, "ground_state": {"method": "r²SCAN", "program": "dft", "energy_above_hull_meV_per_atom": 2, "magnetic_order": "ferromagnetic", "kind_of_order_is_decided_in_this_method": false}, "notes_on_the_results": {"notes": ["Spin–orbit coupling is added to the collinear state by second variation. In r²SCAN the spin moments within atomic spheres are Cr 2.94, Sn 0.05, Se1 −0.09, Se2 −0.06 μB. Without spin–orbit coupling, and on a rough k-mesh, the gap is about 0.3 eV.", "The spins come out lying in the plane at right angles to c. Along c they cost 0.068 meV per magnetic atom more, so K = −0.097 MJ/m³, to within about 0.003 from the k-points and their smearing. In our tests on insulators semilocal functionals have missed by as much as this K, so which direction is easiest is in some doubt.", "In meV per magnetic atom, the energy along a less that along c is made of −0.0386 from spin–orbit coupling in second variation and −0.0298 from the dipolar fields between the atoms (without a sample's shape). Half the change in each element's spin–orbit energy is Na −0.0001, Cr −0.0140, Sn −0.0136, Se −0.0105. That splits what two elements cause together equally between them, and would add up to the first part if second order were exact.", "Orbital moments are means over a site's atoms, projected on orthogonalised (Löwdin) atomic orbitals, in second variation, and positive where parallel to the atom's spin.", "As a magnet it has no easy axis, and so no magnetic hardness.", "The dipolar part is summed over the spin density of the run without spin–orbit coupling. It leaves out each atom's field on itself, taking an atom to be all the points that lie nearest to it. With touching spheres as the atoms, it would be −0.0291 meV per magnetic atom, in place of −0.0298.", "In its projected form, r²SCAN sees the spin density only along the direction that is being tested, so a tilt of the spins away from that direction has no exchange field. Symmetry lets the spins cant when they lie along some of these directions. The projected form leaves out the energy of that canting, which can exceed the whole anisotropy, and reverse its sign. Second variation in the multicollinear form, which includes canting but can also give an ion a false anisotropy, above all one of spin ½, would make the whole energy along a less that along c −0.069 meV per magnetic atom, in place of −0.068.", "The finest k-mesh has 512 points, with a smearing of 0.05 eV. The directions are compared by their free energies at that smearing. The PAW data and the cutoff, of 528 eV, are the defaults of the DFT code.", "The remaining notes are on the crystal's structure and ground state.", "The magnetic order is undecided, since the lowest states are too close to rank with confidence.", "The gap depends on the order: in r²SCAN and on the same k-points, another state, with opposed spins and no net moment, has a gap that is 0.12 eV wider.", "Calculated moments can open a gap as narrow as this crystal's in one that is really a metal, as r²SCAN's do in TaSe₂, though a real gap may also be wider."]}, "run_times": {"this_property": ["r²SCAN single point (15 atoms, 4×4×4 k-mesh, spin-polarised): 22 s on 4 vCPUs (Intel Xeon).", "NumPy and SciPy, dipolar sum over the spin density: 15 s on 4 vCPUs (Intel Xeon).", "r²SCAN single point with force-theorem magnetic anisotropy, continued from the converged state, 2 runs (15 atoms, 4×4×4 k-mesh, 8×8×8 k-mesh for the non-self-consistent bands, spin-polarised): 2.6 to 3.5 min each on 4 vCPUs (Intel Xeon).", "Together these used 27 vCPU-minutes."]}}